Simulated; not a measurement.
{"material": "PtSn on ZnO(000-1)", "family": "contacts to zinc oxide and gallium oxide", "design": {"semiconductor": "ZnO", "face": "(000-1)", "contact": "PtSn"}, "name": "PtSn on ZnO(000-1)", "semiconductor": "ZnO", "semiconductor_face": "(000-1)", "contact": "PtSn", "contact_structure": "relaxed from COD 1539840", "contact_space_group": "P6_3/mmc", "spin": "none, so any magnetic order is left out", "terminating_element": null, "segregated_element": null, "method": "Periodic cells of alternating semiconductor and contact, each with two interfaces and its own orientation of the contact, which takes the strain. The learned potential PET-MAD chose each cell's endings and arrangement. Our DFT code then relaxed all but the semiconductor's middle in r²SCAN (PAW, 480 eV). A barrier joins r²SCAN's Fermi level to the bulk's HSE06 band edges through the electrostatic potential in that middle, with spin–orbit coupling in the valence edge. It is the named face's, and the interface energy is the mean of that face's and the opposite one's. The interface energy is against the bulk semiconductor and the strained contact, whose strain energy is the learned potential's, at the chemical potentials given, which are in the middle of any range that is left free, and against the pure element for any added atoms. That with no reservoir has each cell at the potentials that favour it least, of those that the two crystals allow. A relaxation has settled once its forces are under 0.12 eV/Å and the next step promises under 0.03 eV, or once they are under 0.35 eV/Å and two steps have gained under 0.03 eV.", "check_against_measurements": {"summary": "This method failed its comparison with measurements on such contacts. Against published electron barriers of 28 contacts on ZnO and β-Ga₂O₃, it was 0.57 eV off (root mean square), and 0.28 eV too low on average. The difference between two contacts was 0.75 eV off, which is worse than the 0.25 eV of predicting none, as it makes barriers vary with the metal far more than measured ones do. Compounds and interface energies are unchecked. That comparison came before the search was made to favour stoichiometric faces, and a rerun of most of its cases was still worse than predicting none. The calculated gaps of ZnO and β-Ga₂O₃ are only 2.50 and 4.19 eV, against a measured 3.35 (as quoted in Allen's thesis, University of Canterbury, 2008) and 4.88 (as quoted by Mock et al., Physical Review B 96, 245205, 2017), so hole barriers are probably too low. So these values are this method's, and aren't known to be a real contact's.", "properties": {}}, "notes": ["on this polar face the barrier is rough, as the potential's slope in the semiconductor's middle is followed in a straight line to the face", "every interface is clean and at 0 K; the search lets the outer 3 to 4 Å of each crystal mix, which for a reactive metal can take up most or all of the contact, as that may be only 11 Å thick", "the search is short and can miss the lowest arrangement, and the barriers have no image lowering or band bending", "the k-mesh is shifted to leave out the zone's centre, so states at a band's very edge aren't sampled; a negative barrier means that the Fermi level lies in the band, and its size is rough", "VASP supplied the band edges' small steps from the k-mesh to the true extrema, and the spin–orbit shift", "in choosing the cells, any more or less O than a stoichiometric face has was priced at whichever end of the semiconductor's range of chemical potentials favours it least", "the search could add or remove outer atoms, so the element that meets the contact needn't be the one that usually ends this face"], "electron_barrier_eV": 0.55, "hole_barrier_eV": 1.95, "hse06_band_gap_eV": 2.5, "interface_energy_J_per_m2": 1.31, "interface_energy_with_no_reservoir_J_per_m2": 1.48, "values_are": "means over the cells", "cells_without_a_result": 0, "barrier_standard_error_eV": 0.19, "barrier_standard_error_is": "from the 0.27 eV by which such a contact's cells usually scatter", "chemical_potentials_against_the_elements_eV": {"Zn": -1.64, "O": -1.64, "Pt": -0.67, "Sn": -0.67}, "cells": [{"contact_face": "(10-10)", "contact_strains_percent": [4.4, 2.4], "area_angstrom2": 72.7, "formula": "O72Pt24Sn24Zn72", "electron_barrier_eV": 0.62, "hole_barrier_eV": 1.88, "interface_energy_J_per_m2": 1.25, "rough_electron_barrier_at_the_opposite_face_eV": -0.15, "k_mesh": [6, 2, 1], "largest_force_eV_per_angstrom": 0.026, "relaxation_settled": true, "thickest_mixed_layer_angstrom": 0.0, "contact_atoms": 48, "contact_atoms_over_3.6_angstrom_from_the_semiconductors": 30, "structure_from_the_learned_potential": {"lattice_angstrom": [[4.858, 2.805, 0.0], [-6.478, 11.219, 0.0], [1.185, -3.696, 37.374]], "species": ["Sn", "Sn", "Sn", "Pt", "Pt", "Pt", "Pt", "Pt", "Pt", "Sn", "Sn", "Sn", "Zn", "Zn", "Zn", "O", "O", "O", "O", "Zn", "O", "Zn", "O", "O", "Zn", "Zn", "O", "Zn", "Zn", "Zn", "O", "Zn", "O", "Zn", "O", "O", "Zn", "O", "Zn", "O", "O", "O", "Zn", "Zn", "Zn", "Zn", "Zn", "Zn", "Zn", "Zn", "Zn", "Zn", "O", "O", "O", "O", "O", "O", "O", "O", "Zn", "Zn", "Zn", "Zn", "Zn", "Zn", "Zn", "Zn", "O", "O", "O", "O", "O", "O", "O", "O", "Zn", "Zn", "Zn", "Zn", "Zn", "Zn", "Zn", "Zn", "O", "O", "O", "O", "O", "O", "O", "O", "Zn", "Zn", "Zn", "Zn", "Zn", "Zn", "Zn", "Zn", "O", "O", "O", "O", "O", "O", "O", "O", "Zn", "Zn", "Zn", "Zn", "Zn", "Zn", "Zn", "Zn", "O", "O", "O", "O", "O", "O", "O", "O", "Zn", "Zn", "Zn", "Zn", "Zn", "Zn", "Zn", "Zn", "O", "O", "O", "O", "O", "O", "O", "O", "Zn", "Zn", "Zn", "Zn", "Zn", "Zn", "Zn", "Zn", "O", "O", "O", "O", "O", "O", "O", "O", "Sn", "Sn", "Sn", "Pt", "Pt", "Pt", "Pt", "Pt", "Pt", "Sn", "Sn", "Sn", "Sn", "Sn", "Sn", "Pt", "Pt", "Pt", "Pt", "Pt", "Pt", "Sn", "Sn", "Sn", "Sn", "Sn", "Sn", "Pt", "Pt", "Pt", "Pt", "Pt", "Pt", "Sn", "Sn", "Sn"], "cartesian_positions_angstrom": [[-2.208, 12.47, -14.665], [2.142, 4.983, -14.637], [-0.028, 8.692, -14.655], [1.982, 2.449, -13.534], [-0.466, 0.929, -13.463], [-0.134, 6.114, -13.531], [-4.744, 8.486, -13.61], [-2.238, 9.939, -13.535], [-2.671, 4.75, -13.461], [-2.447, 7.341, -12.898], [-0.335, 3.553, -12.859], [-4.591, 11.052, -12.898], [4.809, 2.847, -10.851], [-0.037, 11.209, -10.95], [1.621, 8.365, -10.85], [-4.877, 12.176, -10.089], [0.046, 3.777, -10.174], [-1.607, 12.19, -10.164], [0.027, 9.358, -10.166], [3.214, 5.605, -10.484], [3.232, 3.73, -10.074], [1.706, 2.774, -10.868], [1.599, 6.558, -10.074], [-1.62, 6.534, -10.091], [-1.636, 8.473, -10.566], [0.008, 5.714, -10.867], [-3.307, 9.32, -10.056], [-3.206, 11.192, -10.562], [-1.598, 12.169, -8.146], [0.018, 9.369, -8.147], [1.613, 2.815, -7.499], [3.244, 3.718, -8.068], [-3.23, 11.238, -7.542], [1.598, 6.568, -8.066], [-1.604, 2.82, -7.561], [-0.001, 5.609, -7.5], [-1.619, 6.534, -8.103], [-1.605, 8.422, -7.542], [-3.265, 9.34, -8.061], [-6.47, 11.214, -7.502], [-0.021, 11.213, -7.5], [1.613, 8.434, -7.503], [-4.872, 12.17, -8.101], [0.032, 3.764, -8.134], [-0.007, 11.218, -5.507], [-3.235, 11.223, -5.537], [1.617, 8.423, -5.507], [-1.616, 8.42, -5.537], [3.244, 5.616, -5.541], [-0.002, 5.612, -5.504], [0.004, -0.003, -5.507], [1.618, 2.807, -5.504], [-1.624, 12.156, -4.913], [1.625, 0.935, -4.919], [-0.004, 9.35, -4.913], [-3.237, 9.353, -4.928], [1.626, 6.546, -4.924], [-1.619, 6.555, -4.918], [3.241, 3.751, -4.924], [-0.004, 3.741, -4.916], [-1.619, 12.154, -2.929], [1.619, 0.935, -2.929], [0.0, 9.35, -2.929], [-3.239, 9.35, -2.929], [1.619, 6.545, -2.929], [-1.619, 6.545, -2.929], [3.239, 3.74, -2.929], [0.0, 3.74, -2.929], [0.0, 11.219, -2.296], [-3.239, 11.219, -2.296], [1.619, 8.415, -2.296], [-1.619, 8.415, -2.296], [3.239, 5.61, -2.296], [0.0, 5.61, -2.296], [0.0, 0.0, -2.296], [1.619, 2.805, -2.296], [0.0, 11.219, -0.316], [-3.239, 11.219, -0.316], [1.619, 8.415, -0.316], [-1.619, 8.415, -0.316], [3.239, 5.61, -0.316], [0.0, 5.61, -0.316], [0.0, 0.0, -0.316], [1.619, 2.805, -0.316], [-1.619, 12.154, 0.316], [1.619, 0.935, 0.316], [0.0, 9.35, 0.316], [-3.239, 9.35, 0.316], [1.619, 6.545, 0.316], [-1.619, 6.545, 0.316], [3.239, 3.74, 0.316], [0.0, 3.74, 0.316], [-1.619, 12.154, 2.296], [1.619, 0.935, 2.296], [0.0, 9.35, 2.296], [-3.239, 9.35, 2.296], [1.619, 6.545, 2.296], [-1.619, 6.545, 2.296], [3.239, 3.74, 2.296], [0.0, 3.74, 2.296], [0.0, 11.219, 2.929], [-3.239, 11.219, 2.929], [1.619, 8.415, 2.929], [-1.619, 8.415, 2.929], [3.239, 5.61, 2.929], [0.0, 5.61, 2.929], [0.0, 0.0, 2.929], [1.619, 2.805, 2.929], [0.005, 11.215, 4.901], [-3.238, 11.223, 4.911], [1.622, 8.415, 4.901], [-1.59, 8.428, 4.9], [3.218, 5.583, 4.897], [0.007, 5.604, 4.911], [-0.03, -0.011, 4.897], [1.614, 2.798, 4.912], [-1.609, 12.15, 5.546], [1.596, 0.917, 5.51], [0.02, 9.358, 5.576], [-3.226, 9.342, 5.511], [1.624, 6.551, 5.547], [-1.616, 6.555, 5.511], [3.228, 3.73, 5.58], [-0.024, 3.724, 5.51], [-3.202, 9.331, 7.47], [-1.61, 6.575, 7.47], [-4.957, 12.095, 7.47], [-0.095, 3.674, 7.47], [-1.577, 12.157, 7.522], [1.65, 6.569, 7.523], [3.206, 3.714, 7.574], [0.066, 9.38, 7.559], [-3.254, 11.228, 7.999], [0.006, 5.582, 8.001], [1.55, 2.759, 8.055], [-1.578, 8.432, 8.133], [-4.806, 8.454, 8.204], [-3.172, 5.625, 8.204], [-1.671, 13.986, 8.261], [3.186, 5.574, 8.261], [-3.379, 11.294, 9.906], [0.004, 5.433, 9.907], [1.368, 2.649, 9.983], [-1.479, 8.485, 10.092], [-4.687, 8.479, 10.207], [-3.087, 5.71, 10.207], [3.11, 5.591, 10.31], [-1.691, 13.905, 10.309], [0.13, 9.414, 10.724], [-4.935, 12.083, 10.695], [-0.091, 3.693, 10.698], [3.03, 3.609, 10.76], [1.43, 6.615, 10.771], [-1.645, 11.94, 10.774], [-3.058, 9.51, 10.771], [-1.381, 6.607, 10.774], [-2.152, 10.637, 12.448], [0.05, 6.83, 12.446], [2.358, 3.222, 12.71], [0.17, 9.438, 13.386], [-0.025, 4.331, 13.502], [-4.351, 11.82, 13.507], [-2.244, 8.045, 13.551], [-1.898, 13.241, 13.625], [2.432, 5.745, 13.624], [-4.497, 9.195, 14.492], [-2.37, 5.521, 14.488], [-0.144, 1.776, 14.557], [1.117, 5.001, 15.859], [-0.949, 8.794, 15.779], [-3.194, 12.476, 15.862], [1.299, 7.585, 16.865], [-0.871, 11.34, 16.876], [3.443, 3.845, 16.91], [-1.151, 6.216, 16.876], [-3.284, 9.908, 16.876], [1.014, 2.447, 16.934], [-1.286, 3.628, 17.968], [-3.443, 7.352, 17.953], [-5.583, 11.087, 17.98], [0.083, 6.899, 19.251], [-2.088, 10.636, 19.258], [2.241, 3.149, 19.291], [0.208, 9.468, 20.327], [-1.948, 13.197, 20.346], [2.371, 5.724, 20.343], [-2.219, 8.067, 20.317], [-4.378, 11.797, 20.358], [-0.057, 4.325, 20.328], [-2.323, 5.514, 21.402], [-4.522, 9.216, 21.436], [-0.208, 1.745, 21.438]]}, "structure_relaxed_in_r2scan": {"lattice_angstrom": [[4.858, 2.805, 0.0], [-6.478, 11.219, 0.0], [1.208, -3.676, 37.325]], "species": ["Sn", "Sn", "Sn", "Pt", "Pt", "Pt", "Pt", "Pt", "Pt", "Sn", "Sn", "Sn", "Zn", "Zn", "Zn", "O", "O", "O", "O", "Zn", "O", "Zn", "O", "O", "Zn", "Zn", "O", "Zn", "Zn", "Zn", "O", "Zn", "O", "Zn", "O", "O", "Zn", "O", "Zn", "O", "O", "O", "Zn", "Zn", "Zn", "Zn", "Zn", "Zn", "Zn", "Zn", "Zn", "Zn", "O", "O", "O", "O", "O", "O", "O", "O", "Zn", "Zn", "Zn", "Zn", "Zn", "Zn", "Zn", "Zn", "O", "O", "O", "O", "O", "O", "O", "O", "Zn", "Zn", "Zn", "Zn", "Zn", "Zn", "Zn", "Zn", "O", "O", "O", "O", "O", "O", "O", "O", "Zn", "Zn", "Zn", "Zn", "Zn", "Zn", "Zn", "Zn", "O", "O", "O", "O", "O", "O", "O", "O", "Zn", "Zn", "Zn", "Zn", "Zn", "Zn", "Zn", "Zn", "O", "O", "O", "O", "O", "O", "O", "O", "Zn", "Zn", "Zn", "Zn", "Zn", "Zn", "Zn", "Zn", "O", "O", "O", "O", "O", "O", "O", "O", "Zn", "Zn", "Zn", "Zn", "Zn", "Zn", "Zn", "Zn", "O", "O", "O", "O", "O", "O", "O", "O", "Sn", "Sn", "Sn", "Pt", "Pt", "Pt", "Pt", "Pt", "Pt", "Sn", "Sn", "Sn", "Sn", "Sn", "Sn", "Pt", "Pt", "Pt", "Pt", "Pt", "Pt", "Sn", "Sn", "Sn", "Sn", "Sn", "Sn", "Pt", "Pt", "Pt", "Pt", "Pt", "Pt", "Sn", "Sn", "Sn"], "cartesian_positions_angstrom": [[-2.254, 12.434, -14.669], [2.149, 4.976, -14.629], [-0.065, 8.665, -14.661], [1.956, 2.433, -13.549], [-0.478, 0.894, -13.468], [-0.152, 6.088, -13.55], [-4.792, 8.456, -13.65], [-2.286, 9.895, -13.548], [-2.698, 4.743, -13.468], [-2.486, 7.315, -12.904], [-0.359, 3.53, -12.859], [-4.618, 11.022, -12.897], [4.792, 2.861, -10.889], [-0.036, 11.205, -10.987], [1.631, 8.333, -10.891], [-4.873, 12.178, -10.103], [0.061, 3.781, -10.167], [-1.602, 12.19, -10.174], [0.037, 9.353, -10.178], [3.223, 5.606, -10.512], [3.23, 3.731, -10.064], [1.718, 2.776, -10.911], [1.601, 6.548, -10.063], [-1.612, 6.531, -10.111], [-1.624, 8.474, -10.629], [0.02, 5.715, -10.912], [-3.3, 9.319, -10.073], [-3.197, 11.197, -10.624], [-1.596, 12.169, -8.179], [0.021, 9.368, -8.182], [1.613, 2.81, -7.488], [3.244, 3.716, -8.084], [-3.228, 11.235, -7.539], [1.598, 6.567, -8.083], [-1.6, 2.82, -7.548], [-0.004, 5.608, -7.49], [-1.616, 6.534, -8.142], [-1.603, 8.422, -7.541], [-3.262, 9.34, -8.099], [-6.466, 11.21, -7.496], [-0.018, 11.212, -7.502], [1.615, 8.436, -7.498], [-4.87, 12.169, -8.136], [0.038, 3.765, -8.162], [-0.004, 11.219, -5.524], [-3.231, 11.224, -5.551], [1.619, 8.427, -5.52], [-1.613, 8.422, -5.553], [3.248, 5.617, -5.55], [-0.0, 5.613, -5.513], [0.008, -0.003, -5.518], [1.62, 2.807, -5.512], [-1.62, 12.154, -4.904], [1.63, 0.934, -4.908], [-0.002, 9.351, -4.905], [-3.235, 9.353, -4.92], [1.63, 6.548, -4.915], [-1.617, 6.557, -4.908], [3.245, 3.751, -4.914], [-0.001, 3.742, -4.905], [-1.619, 12.154, -2.929], [1.619, 0.935, -2.929], [0.0, 9.35, -2.929], [-3.239, 9.35, -2.929], [1.619, 6.545, -2.929], [-1.619, 6.545, -2.929], [3.239, 3.74, -2.929], [0.0, 3.74, -2.929], [0.0, 11.219, -2.296], [-3.239, 11.219, -2.296], [1.619, 8.415, -2.296], [-1.619, 8.415, -2.296], [3.239, 5.61, -2.296], [0.0, 5.61, -2.296], [0.0, 0.0, -2.296], [1.619, 2.805, -2.296], [0.0, 11.219, -0.316], [-3.239, 11.219, -0.316], [1.619, 8.415, -0.316], [-1.619, 8.415, -0.316], [3.239, 5.61, -0.316], [0.0, 5.61, -0.316], [0.0, 0.0, -0.316], [1.619, 2.805, -0.316], [-1.619, 12.154, 0.316], [1.619, 0.935, 0.316], [0.0, 9.35, 0.316], [-3.239, 9.35, 0.316], [1.619, 6.545, 0.316], [-1.619, 6.545, 0.316], [3.239, 3.74, 0.316], [0.0, 3.74, 0.316], [-1.619, 12.154, 2.296], [1.619, 0.935, 2.296], [0.0, 9.35, 2.296], [-3.239, 9.35, 2.296], [1.619, 6.545, 2.296], [-1.619, 6.545, 2.296], [3.239, 3.74, 2.296], [0.0, 3.74, 2.296], [0.0, 11.219, 2.929], [-3.239, 11.219, 2.929], [1.619, 8.415, 2.929], [-1.619, 8.415, 2.929], [3.239, 5.61, 2.929], [0.0, 5.61, 2.929], [0.0, 0.0, 2.929], [1.619, 2.805, 2.929], [0.01, 11.217, 4.907], [-3.235, 11.226, 4.918], [1.624, 8.421, 4.907], [-1.585, 8.432, 4.906], [3.22, 5.588, 4.901], [0.009, 5.606, 4.919], [-0.026, -0.009, 4.901], [1.614, 2.8, 4.921], [-1.604, 12.153, 5.539], [1.598, 0.918, 5.506], [0.023, 9.361, 5.577], [-3.222, 9.344, 5.504], [1.627, 6.556, 5.538], [-1.614, 6.559, 5.504], [3.232, 3.733, 5.568], [-0.023, 3.726, 5.506], [-3.2, 9.334, 7.472], [-1.611, 6.58, 7.472], [-4.956, 12.096, 7.478], [-0.095, 3.679, 7.479], [-1.575, 12.161, 7.524], [1.65, 6.574, 7.523], [3.21, 3.718, 7.57], [0.068, 9.385, 7.575], [-3.251, 11.23, 7.986], [0.006, 5.589, 7.985], [1.556, 2.763, 8.031], [-1.577, 8.435, 8.127], [-4.805, 8.46, 8.199], [-3.17, 5.627, 8.198], [-1.674, 13.987, 8.255], [3.182, 5.574, 8.25], [-3.362, 11.305, 9.9], [0.016, 5.454, 9.899], [1.38, 2.66, 9.967], [-1.475, 8.493, 10.094], [-4.68, 8.493, 10.214], [-3.077, 5.716, 10.214], [3.115, 5.599, 10.315], [-1.684, 13.914, 10.321], [0.137, 9.424, 10.705], [-4.926, 12.094, 10.664], [-0.083, 3.702, 10.653], [3.032, 3.615, 10.772], [1.432, 6.624, 10.771], [-1.64, 11.942, 10.773], [-3.051, 9.523, 10.766], [-1.372, 6.615, 10.766], [-2.158, 10.638, 12.452], [0.044, 6.829, 12.452], [2.369, 3.231, 12.724], [0.167, 9.436, 13.384], [-0.032, 4.324, 13.506], [-4.367, 11.816, 13.507], [-2.257, 8.053, 13.584], [-1.911, 13.226, 13.649], [2.414, 5.754, 13.641], [-4.512, 9.197, 14.482], [-2.367, 5.52, 14.47], [-0.162, 1.77, 14.526], [1.108, 5.005, 15.867], [-0.931, 8.807, 15.785], [-3.216, 12.453, 15.871], [1.304, 7.571, 16.845], [-0.889, 11.366, 16.858], [3.452, 3.828, 16.88], [-1.165, 6.231, 16.85], [-3.271, 9.877, 16.857], [1.008, 2.457, 16.893], [-1.291, 3.62, 17.947], [-3.473, 7.336, 17.938], [-5.562, 11.1, 17.968], [0.079, 6.89, 19.229], [-2.095, 10.626, 19.242], [2.246, 3.141, 19.267], [0.201, 9.454, 20.315], [-1.945, 13.182, 20.305], [2.359, 5.724, 20.317], [-2.218, 8.062, 20.269], [-4.378, 11.801, 20.359], [-0.046, 4.307, 20.288], [-2.305, 5.516, 21.362], [-4.528, 9.205, 21.41], [-0.226, 1.73, 21.41]]}}, {"contact_face": "(0001)", "contact_strains_percent": [3.6, 3.6], "area_angstrom2": 63.6, "formula": "O63Pt20Sn24Zn63", "electron_barrier_eV": 0.47, "hole_barrier_eV": 2.02, "interface_energy_J_per_m2": 1.36, "rough_electron_barrier_at_the_opposite_face_eV": -0.25, "k_mesh": [4, 4, 1], "largest_force_eV_per_angstrom": 0.073, "relaxation_settled": true, "thickest_mixed_layer_angstrom": 0.0, "contact_atoms": 44, "contact_atoms_over_3.6_angstrom_from_the_semiconductors": 30, "structure_from_the_learned_potential": {"lattice_angstrom": [[6.478, 5.61, 0.0], [-8.097, 2.805, 0.0], [-2.878, 1.657, 38.781]], "species": ["Sn", "Sn", "Sn", "Sn", "Pt", "Pt", "Pt", "Pt", "Sn", "Sn", "Sn", "Sn", "Zn", "Zn", "Zn", "O", "O", "O", "O", "Zn", "Zn", "Zn", "Zn", "O", "O", "O", "Zn", "O", "O", "O", "Zn", "Zn", "Zn", "O", "O", "O", "O", "Zn", "Zn", "Zn", "Zn", "Zn", "Zn", "Zn", "Zn", "Zn", "Zn", "O", "O", "O", "O", "O", "O", "O", "Zn", "Zn", "Zn", "Zn", "Zn", "Zn", "Zn", "O", "O", "O", "O", "O", "O", "O", "Zn", "Zn", "Zn", "Zn", "Zn", "Zn", "Zn", "O", "O", "O", "O", "O", "O", "O", "Zn", "Zn", "Zn", "Zn", "Zn", "Zn", "Zn", "O", "O", "O", "O", "O", "O", "O", "Zn", "Zn", "Zn", "Zn", "Zn", "Zn", "Zn", "O", "O", "O", "O", "O", "O", "O", "Zn", "Zn", "Zn", "Zn", "Zn", "Zn", "Zn", "O", "O", "O", "O", "O", "O", "O", "Zn", "Zn", "Zn", "Zn", "Zn", "Zn", "Zn", "O", "O", "O", "O", "O", "O", "O", "Sn", "Sn", "Sn", "Sn", "Pt", "Pt", "Pt", "Pt", "Sn", "Sn", "Sn", "Sn", "Pt", "Pt", "Pt", "Pt", "Sn", "Sn", "Sn", "Sn", "Pt", "Pt", "Pt", "Pt", "Sn", "Sn", "Sn", "Sn", "Pt", "Pt", "Pt", "Pt"], "cartesian_positions_angstrom": [[-5.669, 2.334, -15.411], [1.602, 3.762, -15.416], [-1.624, 0.951, -15.351], [-2.419, 5.167, -15.409], [-4.866, 4.69, -14.103], [-1.54, 7.639, -13.891], [-0.994, 3.289, -13.89], [2.505, 5.94, -13.899], [-0.007, 5.625, -13.065], [4.167, 4.084, -13.024], [0.856, 1.6, -13.026], [-3.436, 2.775, -13.023], [-1.662, 8.31, -11.015], [-1.499, 2.838, -11.013], [3.16, 5.715, -11.009], [-3.15, 3.77, -10.115], [-6.502, 3.665, -10.115], [3.178, 3.818, -10.112], [-1.619, 0.947, -10.316], [0.002, 5.618, -10.452], [-4.817, 2.824, -10.548], [-3.268, 5.652, -10.531], [1.609, 2.773, -10.536], [-1.643, 6.589, -10.042], [-0.012, 3.71, -10.04], [1.661, 6.562, -10.04], [-1.618, 0.942, -8.302], [1.627, 2.8, -7.527], [-3.251, 5.617, -7.529], [-4.85, 2.824, -7.525], [-1.628, 6.591, -8.041], [-0.027, 3.718, -8.041], [1.66, 6.542, -8.041], [0.002, 5.617, -7.522], [3.293, 5.634, -7.514], [-0.04, 0.045, -7.515], [-1.629, 2.758, -7.513], [-6.501, 3.72, -8.094], [-3.202, 3.738, -8.093], [3.229, 3.782, -8.09], [-4.856, 2.813, -5.518], [-3.243, 5.612, -5.519], [-1.624, 2.789, -5.521], [0.0, 5.613, -5.507], [-0.014, 0.017, -5.522], [1.623, 2.804, -5.518], [3.257, 5.619, -5.521], [-6.479, 3.74, -4.922], [3.237, 3.747, -4.922], [-3.235, 3.744, -4.922], [-1.622, 6.554, -4.927], [-1.619, 0.939, -4.899], [-0.002, 3.739, -4.927], [1.625, 6.549, -4.927], [-6.478, 3.74, -2.929], [3.239, 3.74, -2.929], [-3.239, 3.74, -2.929], [-1.619, 6.545, -2.929], [-1.619, 0.935, -2.929], [0.0, 3.74, -2.929], [1.619, 6.545, -2.929], [-4.858, 2.805, -2.296], [-3.239, 5.61, -2.296], [-1.619, 2.805, -2.296], [0.0, 5.61, -2.296], [0.0, 0.0, -2.296], [1.619, 2.805, -2.296], [3.239, 5.61, -2.296], [-4.858, 2.805, -0.316], [-3.239, 5.61, -0.316], [-1.619, 2.805, -0.316], [0.0, 5.61, -0.316], [0.0, 0.0, -0.316], [1.619, 2.805, -0.316], [3.239, 5.61, -0.316], [-6.478, 3.74, 0.316], [3.239, 3.74, 0.316], [-3.239, 3.74, 0.316], [-1.619, 6.545, 0.316], [-1.619, 0.935, 0.316], [0.0, 3.74, 0.316], [1.619, 6.545, 0.316], [-6.478, 3.74, 2.296], [3.239, 3.74, 2.296], [-3.239, 3.74, 2.296], [-1.619, 6.545, 2.296], [-1.619, 0.935, 2.296], [0.0, 3.74, 2.296], [1.619, 6.545, 2.296], [-4.858, 2.805, 2.929], [-3.239, 5.61, 2.929], [-1.619, 2.805, 2.929], [0.0, 5.61, 2.929], [0.0, 0.0, 2.929], [1.619, 2.805, 2.929], [3.239, 5.61, 2.929], [-4.863, 2.801, 4.908], [-3.25, 5.614, 4.898], [-1.609, 2.793, 4.904], [-0.013, 5.598, 4.904], [-0.013, -0.018, 4.903], [1.621, 2.82, 4.911], [3.252, 5.594, 4.898], [-6.495, 3.742, 5.494], [3.245, 3.741, 5.584], [-3.231, 3.743, 5.506], [-1.63, 6.53, 5.557], [-1.621, 0.928, 5.558], [-0.004, 3.738, 5.558], [1.625, 6.525, 5.499], [1.66, 6.496, 7.455], [-1.642, 6.492, 7.531], [-6.544, 3.752, 7.456], [3.248, 3.74, 7.571], [-1.618, 0.925, 7.533], [-3.214, 3.76, 7.464], [-0.007, 3.741, 7.546], [-4.869, 2.8, 7.929], [1.62, 2.796, 8.127], [-1.643, 2.798, 8.15], [0.03, 5.636, 8.136], [-3.256, 5.576, 8.254], [-1.634, 8.362, 8.144], [3.253, 5.616, 8.24], [-4.98, 2.864, 9.826], [1.502, 2.769, 10.125], [-1.637, 2.858, 10.136], [0.16, 5.632, 10.106], [-3.341, 5.468, 10.247], [-1.531, 8.246, 10.11], [3.32, 5.73, 10.227], [-0.038, 3.802, 10.626], [-3.38, 3.545, 10.805], [-6.494, 3.72, 10.633], [3.171, 3.797, 10.791], [-1.628, 6.347, 10.809], [-1.42, 0.954, 10.816], [1.688, 6.719, 10.801], [-1.306, 5.57, 12.8], [-4.395, 2.473, 12.583], [2.833, 3.965, 12.879], [-0.527, 1.195, 12.783], [0.338, 3.555, 13.891], [-3.653, 4.938, 13.971], [-0.385, 7.822, 13.928], [3.581, 6.325, 13.988], [-2.068, 3.062, 15.344], [1.995, 1.694, 15.34], [1.152, 5.896, 15.347], [-2.855, 7.285, 15.371], [0.355, 3.549, 16.634], [-3.687, 4.932, 16.706], [3.595, 6.342, 16.712], [-0.451, 7.758, 16.684], [2.788, 4.004, 18.026], [-1.255, 5.416, 18.026], [-0.451, 1.214, 18.027], [-4.496, 2.604, 18.042], [0.363, 3.543, 19.333], [-3.684, 4.947, 19.409], [3.6, 6.343, 19.411], [-0.453, 7.751, 19.394], [-6.111, 4.471, 20.727], [-2.078, 3.071, 20.73], [-2.88, 7.282, 20.745], [1.17, 5.888, 20.727], [0.356, 3.54, 22.003], [-3.684, 4.94, 22.123], [3.586, 6.341, 22.124], [-0.454, 7.758, 22.112]]}, "structure_relaxed_in_r2scan": {"lattice_angstrom": [[6.478, 5.61, 0.0], [-8.097, 2.805, 0.0], [-2.939, 1.661, 38.855]], "species": ["Sn", "Sn", "Sn", "Sn", "Pt", "Pt", "Pt", "Pt", "Sn", "Sn", "Sn", "Sn", "Zn", "Zn", "Zn", "O", "O", "O", "O", "Zn", "Zn", "Zn", "Zn", "O", "O", "O", "Zn", "O", "O", "O", "Zn", "Zn", "Zn", "O", "O", "O", "O", "Zn", "Zn", "Zn", "Zn", "Zn", "Zn", "Zn", "Zn", "Zn", "Zn", "O", "O", "O", "O", "O", "O", "O", "Zn", "Zn", "Zn", "Zn", "Zn", "Zn", "Zn", "O", "O", "O", "O", "O", "O", "O", "Zn", "Zn", "Zn", "Zn", "Zn", "Zn", "Zn", "O", "O", "O", "O", "O", "O", "O", "Zn", "Zn", "Zn", "Zn", "Zn", "Zn", "Zn", "O", "O", "O", "O", "O", "O", "O", "Zn", "Zn", "Zn", "Zn", "Zn", "Zn", "Zn", "O", "O", "O", "O", "O", "O", "O", "Zn", "Zn", "Zn", "Zn", "Zn", "Zn", "Zn", "O", "O", "O", "O", "O", "O", "O", "Zn", "Zn", "Zn", "Zn", "Zn", "Zn", "Zn", "O", "O", "O", "O", "O", "O", "O", "Sn", "Sn", "Sn", "Sn", "Pt", "Pt", "Pt", "Pt", "Sn", "Sn", "Sn", "Sn", "Pt", "Pt", "Pt", "Pt", "Sn", "Sn", "Sn", "Sn", "Pt", "Pt", "Pt", "Pt", "Sn", "Sn", "Sn", "Sn", "Pt", "Pt", "Pt", "Pt"], "cartesian_positions_angstrom": [[-5.595, 2.336, -15.551], [1.72, 3.775, -15.573], [-1.548, 0.964, -15.465], [-2.337, 5.174, -15.532], [-4.88, 4.669, -14.204], [-1.489, 7.685, -13.962], [-1.1, 3.277, -13.931], [2.557, 5.874, -13.961], [-0.001, 5.608, -13.13], [4.236, 4.03, -13.042], [0.83, 1.665, -13.034], [-3.539, 2.72, -13.021], [-1.619, 8.335, -10.982], [-1.545, 2.859, -11.004], [3.156, 5.661, -10.988], [-3.15, 3.807, -10.097], [-6.475, 3.645, -10.089], [3.132, 3.795, -10.092], [-1.626, 0.943, -10.325], [-0.011, 5.616, -10.502], [-4.794, 2.817, -10.591], [-3.292, 5.676, -10.613], [1.574, 2.754, -10.614], [-1.651, 6.591, -10.053], [-0.039, 3.711, -10.047], [1.655, 6.543, -10.05], [-1.624, 0.941, -8.314], [1.614, 2.797, -7.506], [-3.257, 5.622, -7.508], [-4.847, 2.817, -7.51], [-1.637, 6.587, -8.068], [-0.032, 3.717, -8.065], [1.653, 6.539, -8.066], [-0.006, 5.616, -7.512], [3.287, 5.63, -7.511], [-0.044, 0.042, -7.512], [-1.636, 2.756, -7.509], [-6.495, 3.719, -8.099], [-3.208, 3.748, -8.105], [3.216, 3.77, -8.103], [-4.856, 2.81, -5.52], [-3.245, 5.614, -5.519], [-1.626, 2.788, -5.53], [-0.002, 5.613, -5.515], [-0.016, 0.017, -5.532], [1.618, 2.804, -5.517], [3.256, 5.618, -5.532], [-6.481, 3.737, -4.913], [3.234, 3.747, -4.912], [-3.236, 3.744, -4.913], [-1.622, 6.555, -4.918], [-1.621, 0.938, -4.892], [-0.008, 3.739, -4.918], [1.624, 6.545, -4.919], [-6.478, 3.74, -2.929], [3.239, 3.74, -2.929], [-3.239, 3.74, -2.929], [-1.619, 6.545, -2.929], [-1.619, 0.935, -2.929], [0.0, 3.74, -2.929], [1.619, 6.545, -2.929], [-4.858, 2.805, -2.296], [-3.239, 5.61, -2.296], [-1.619, 2.805, -2.296], [0.0, 5.61, -2.296], [0.0, 0.0, -2.296], [1.619, 2.805, -2.296], [3.239, 5.61, -2.296], [-4.858, 2.805, -0.316], [-3.239, 5.61, -0.316], [-1.619, 2.805, -0.316], [0.0, 5.61, -0.316], [0.0, 0.0, -0.316], [1.619, 2.805, -0.316], [3.239, 5.61, -0.316], [-6.478, 3.74, 0.316], [3.239, 3.74, 0.316], [-3.239, 3.74, 0.316], [-1.619, 6.545, 0.316], [-1.619, 0.935, 0.316], [0.0, 3.74, 0.316], [1.619, 6.545, 0.316], [-6.478, 3.74, 2.296], [3.239, 3.74, 2.296], [-3.239, 3.74, 2.296], [-1.619, 6.545, 2.296], [-1.619, 0.935, 2.296], [0.0, 3.74, 2.296], [1.619, 6.545, 2.296], [-4.858, 2.805, 2.929], [-3.239, 5.61, 2.929], [-1.619, 2.805, 2.929], [0.0, 5.61, 2.929], [0.0, 0.0, 2.929], [1.619, 2.805, 2.929], [3.239, 5.61, 2.929], [-4.858, 2.8, 4.914], [-3.246, 5.616, 4.899], [-1.597, 2.793, 4.912], [-0.01, 5.592, 4.912], [-0.01, -0.022, 4.905], [1.623, 2.823, 4.92], [3.26, 5.592, 4.899], [-6.494, 3.74, 5.483], [3.251, 3.74, 5.578], [-3.223, 3.745, 5.491], [-1.627, 6.529, 5.555], [-1.616, 0.924, 5.554], [0.0, 3.737, 5.57], [1.632, 6.52, 5.484], [1.674, 6.484, 7.444], [-1.636, 6.49, 7.536], [-6.54, 3.743, 7.45], [3.26, 3.74, 7.572], [-1.606, 0.918, 7.535], [-3.199, 3.766, 7.452], [0.001, 3.74, 7.579], [-4.855, 2.794, 7.883], [1.64, 2.784, 8.106], [-1.645, 2.787, 8.134], [0.04, 5.646, 8.124], [-3.249, 5.573, 8.258], [-1.624, 8.357, 8.153], [3.264, 5.613, 8.243], [-4.934, 2.848, 9.771], [1.532, 2.739, 10.112], [-1.628, 2.85, 10.13], [0.171, 5.629, 10.103], [-3.343, 5.469, 10.258], [-1.496, 8.236, 10.126], [3.335, 5.737, 10.232], [-0.011, 3.782, 10.503], [-3.369, 3.537, 10.796], [-6.436, 3.694, 10.611], [3.176, 3.809, 10.795], [-1.62, 6.329, 10.807], [-1.389, 0.943, 10.811], [1.693, 6.722, 10.78], [-1.347, 5.594, 12.811], [-4.443, 2.495, 12.547], [2.799, 3.976, 12.865], [-0.584, 1.212, 12.799], [0.28, 3.583, 13.887], [-3.708, 4.957, 13.975], [-0.466, 7.834, 13.951], [3.521, 6.342, 13.981], [-2.136, 3.074, 15.338], [1.927, 1.701, 15.331], [1.085, 5.893, 15.334], [-2.928, 7.291, 15.369], [0.299, 3.542, 16.64], [-3.752, 4.938, 16.711], [3.539, 6.354, 16.708], [-0.503, 7.749, 16.698], [2.776, 4.02, 18.003], [-1.262, 5.41, 18.01], [-0.454, 1.221, 18.008], [-4.506, 2.616, 18.028], [0.403, 3.556, 19.321], [-3.641, 4.965, 19.394], [3.649, 6.36, 19.394], [-0.406, 7.768, 19.385], [-6.065, 4.484, 20.741], [-2.055, 3.079, 20.75], [-2.852, 7.293, 20.746], [1.2, 5.91, 20.735], [0.408, 3.56, 21.977], [-3.624, 4.956, 22.118], [3.611, 6.35, 22.101], [-0.415, 7.786, 22.093]]}}], "notes_on_the_results": {"notes": ["the search could add or remove atoms at the chemical potentials given, as if from a reservoir, and the interface energy includes what that gained; had the two crystals been their only source, with pure elements left over, the same cells would give 1.48 J/m², or less if those elements reacted in turn"]}, "run_times": ["structure search with the learned potential PET-MAD, 2 runs (170 to 192 atoms): 810 to 819 s each on 16 vCPUs (AMD EPYC).", "r²SCAN relaxation in our DFT code, 2 runs (170 to 192 atoms): 284 to 317 s each on 16 vCPUs (Intel Xeon).", "r²SCAN single point in our DFT code (192 atoms): 1,959 s on 16 vCPUs (Intel Xeon).", "r²SCAN single point in our DFT code (170 atoms): 336 s on 16 vCPUs (Intel Xeon)."]}